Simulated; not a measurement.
{"formula": "SrVRuAs2", "space_group": "I-4m2", "property": "electric field gradients and quadrupole couplings", "method": {"name": "r²SCAN", "program": "dft", "known_error": "In our tests on 74 crystals, none a known magnet or with a U, 83 quadrupole couplings lay typically 10% from the measured ones, but small ones can be far off, and in four salts with nearly degenerate d orbitals Fe's Mössbauer splittings were mostly 1.6 to 3 times too large."}, "notes": ["The gradients are for atoms at rest. Vzz is the tensor's principal value of largest size. A coupling is the size of eQVzz/h, for the isotope's tabulated quadrupole moment Q (Stone, IAEA, INDC(NDS)-0833, 2021).", "The gradients are those of the magnetic state, whose order, uneven filling of the orbitals or slight distortion can give a site a gradient or an asymmetry that the structure's symmetry forbids. Where it makes a site's atoms differ, the largest is given. An NQR line leaves out the hyperfine field of that order, which would split it.", "The remaining notes are on the crystal's structure and ground state.", "r²SCAN can give a metal moments that are too large, or that the real one lacks, and can choose the wrong order."], "caution": "Some of these results are doubtful; see the notes after them.", "structure": {"cell": {"a": 3.957, "c": 12.962}, "sites": [["Sr", "2a", 0, 0, 0], ["V", "2c", 0, 0.5, 0.25], ["Ru", "2d", 0, 0.5, 0.75], ["As", "4e", 0, 0, 0.365]], "relaxed_in": "r²SCAN", "starting_structure": "a calculated one from the Alexandria database"}, "values": {"sites": {"Sr": {"Vzz_1e21_V_per_m2": -3.78, "asymmetry": 0.09, "isotope": "87Sr", "quadrupole_coupling_size_MHz": 27.9, "highest_NQR_line_MHz": 4.64}, "V": {"Vzz_1e21_V_per_m2": 3.19, "asymmetry": 0.89, "isotope": "51V", "quadrupole_coupling_size_MHz": 4.01, "highest_NQR_line_MHz": 0.787}, "Ru": {"Vzz_1e21_V_per_m2": 4.0, "asymmetry": 0.34, "isotope": "101Ru", "quadrupole_coupling_size_MHz": 44.5, "highest_NQR_line_MHz": 13.1}, "As": {"Vzz_1e21_V_per_m2": 5.58, "asymmetry": 0.56, "Vzz_axis": "at right angles to c", "isotope": "75As", "quadrupole_coupling_size_MHz": 42.0, "highest_NQR_line_MHz": 22.1}}}, "ground_state": {"method": "r²SCAN", "program": "dft", "energy_above_hull_meV_per_atom": 57, "magnetic_order": "antiferromagnetic"}, "notes_on_the_results": {"notes": ["By Löwdin's projections, As's p orbital along the axis of Vzz holds 1.22 electrons, and the two across it 1.28 each on average. These counts move charge from anions to cations, so they compare only between sites with like neighbours, and to about 0.03 electron. In our tests an imbalance of under 0.2 electron followed the gradient poorly.", "At Sr, V and Ru, a coarser mesh of k-points may change the gradient by up to a quarter, or by 0.04 × 10²¹ V/m² where it is small.", "Where the asymmetry is near 1, Vzz's sign and axis say little.", "The remaining notes are on the crystal's structure and ground state.", "In its magnetic order, a distortion strains the crystal by up to 0.8%, which is averaged out in the structure that is given."]}, "run_times": {"this_property": ["r²SCAN single point with electric field gradients, 2 runs (10 atoms, spin-polarised): 96 s (972 k-points) and 3.3 min (2,304 k-points) on 16 vCPUs (AMD EPYC).", "r²SCAN single point (10 atoms, 540 k-points, spin-polarised): 61 s on 16 vCPUs (AMD EPYC).", "Together these used 95 vCPU-minutes."]}}